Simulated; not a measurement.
{"material": "amorphous SiO₂/largely crystalline HfO₂ with an oxide layer of 75% Pa and 25% In", "family": "dipole layers between amorphous silica and largely crystalline hafnia", "design": {"dopant": "In", "codopant": "Pa", "share": 75}, "added_cations_1e14_per_cm2": {"In": 1.81, "Pa": 5.44}, "method": "Learned potentials made this structure. NEP89 quenched the two films, and PET-MAD relaxed them, and then, with every mass set to 25 u, melted the middle of the stack at 5000 K, held it at 3200 K for 4.5 ps, cooled it to 1400 K in 9 ps and then to 100 K, and relaxed it. r²SCAN at 500 eV (PAW, Γ point, dipole correction) then relaxed it for up to 12 steps, towards 0.12 eV/Å. Atoms tagged 0 stayed where the potentials put them, and those tagged 2 moved as one body. The undoped stacks' and crystalline oxides' values were calculated beforehand in the DFT code, with the same PAW files. A threshold shift is the vacuum step of a blank, which is the same stack with a layer of HfO₂, less this stack's.", "check_against_measurements": "This method missed its check: for six elements, differences between mean shifts were 0.32 V off, where 0.25 was allowed and predicting no change gives 0.44. That supports a large change's direction, and not its size. The other quantities are unchecked. No measured shift was compared for In. No measured shift was compared for Pa.", "limits": "There is no silicon channel, gate metal or fixed charge, and the layer was put at the interface by hand. The potentials have no explicit long-range electrostatics. PET-MAD's energies favour large dipoles more than r²SCAN's do, so it probably exaggerates differences between layers. The slab's free faces can set its gap. The melt's height is fixed by an assumed volume for each oxide, which the added thickness mostly repeats.", "note": "This is one small glass. Its step scatters from glass to glass by 0.6 to 1.2 V, depending on the layer, so only the mean of many is a prediction. A state's shares are as the DFT code divides it among the atoms, and another division would give other shares.", "zero_of_the_shifts": "The blank only adds HfO₂ to HfO₂, which should shift nothing, yet its vacuum step lies 0.26 ± 0.05 V from that of the stack with no layer, for an unknown cause. So the zero of these shifts is unsure by about that much, and those from the blank were mostly more negative than the measured ones. This layer's mean shift is negative from the blank and positive from the stack with no layer, so the calculation doesn't show which way it moves a threshold.", "threshold_shift_of_all_cells_V": {"mean": -0.176, "standard_error": 0.06, "cells": 127, "mean_from_the_stack_with_no_layer": 0.085}, "r2SCAN": {"vacuum_step_hafnia_less_silica_eV": -0.492, "slab_gap_eV": 2.445, "highest_filled_state_shares": {"O": 0.95, "Si": 0.0, "Hf": 0.05, "Pa": 0.0, "In": 0.0}, "lowest_empty_state_shares": {"O": 0.09, "Si": 0.0, "Hf": 0.0, "Pa": 0.9, "In": 0.0}, "threshold_shift_V": -1.001, "largest_force_left_eV_per_angstrom": 0.115, "dopants": {"In": {"effective_coordination_number": 4.45, "oxygen_bond_angstrom": 2.102, "share_of_its_oxygens_on_Si": 0.62, "share_of_its_oxygens_on_Hf": 0.5}, "Pa": {"effective_coordination_number": 5.18, "oxygen_bond_angstrom": 2.174, "share_of_its_oxygens_on_Si": 0.38, "share_of_its_oxygens_on_Hf": 0.5}}, "Si_O_Si_bridges": 40, "oxygens_on_one_Si": 16, "O_O_bonds": 0}, "HSE06_on_that_structure": {"vacuum_step_hafnia_less_silica_eV": -0.511, "slab_gap_eV": 3.847}, "structure_from_the_learned_potentials": {"cell_angstrom": [10.5, 10.5, 29.0], "elements": "O Si Si O O Si Si O O Si O O Si O O O O O Si O O O O O O O O O Si O O Si O O O Si Si O O O Si O O O Si O O Si O O Si Si Si O Si O O O O Si O O Si Si Si O Si Si O O O O Hf Hf O Hf Hf O O O Hf Hf O O O O O O O O O O Hf O O O Hf Hf Hf O O O O O O Hf O Hf O O O O O O O O O Hf Hf Hf O O O Hf O O O Hf O O Hf Hf Hf O O Hf O O Hf O O Hf O Hf Pa O O O In In O O Pa O O O Pa O O O Pa O Pa O O Pa O O O O", "tags": "10001011111010010011000010101010111011110000100001011100011010100010011012111211221212221212222112122111222112121122222121111112121121222211112211111111111111111111111111", "positions_angstrom": [[2.532, 1.57, 10.103], [2.773, 7.508, 5.892], [5.548, 6.995, 6.696], [3.584, 1.217, 7.637], [6.291, 8.566, 12.139], [3.217, 6.475, 8.402], [0.078, 4.881, 10.352], [1.357, 10.294, 13.935], [4.403, 10.177, 9.788], [6.421, 7.053, 12.775], [8.488, 2.504, 8.866], [2.497, 7.604, 7.491], [5.135, 6.018, 17.736], [8.548, 8.969, 5.734], [0.393, 4.509, 6.47], [1.933, 8.432, 11.919], [6.854, 7.806, 7.208], [10.115, 5.268, 8.833], [3.812, 1.071, 9.237], [5.684, 6.04, 11.769], [9.142, 8.653, 8.304], [6.147, 5.694, 5.934], [2.276, 0.732, 5.504], [8.913, 0.657, 7.271], [1.162, 3.704, 10.56], [10.33, 0.14, 5.126], [10.126, 0.149, 9.658], [8.212, 4.478, 7.177], [1.743, 8.786, 13.51], [4.796, 1.503, 5.354], [9.164, 4.299, 10.947], [2.027, 4.667, 6.424], [2.901, 6.801, 9.954], [8.95, 1.614, 14.211], [5.056, 2.079, 9.632], [0.05, 9.358, 8.724], [5.413, 3.64, 9.384], [0.42, 1.384, 11.725], [7.993, 6.551, 12.763], [3.335, 5.415, 12.648], [6.69, 4.342, 6.635], [7.545, 0.778, 5.01], [4.416, 7.71, 5.739], [2.776, 3.269, 6.014], [9.611, 0.623, 11.128], [5.593, 3.934, 7.777], [2.401, 5.958, 5.456], [9.656, 5.201, 7.286], [9.346, 6.672, 6.675], [8.413, 1.859, 11.34], [8.824, 0.057, 5.739], [1.706, 2.326, 11.279], [1.618, 7.444, 10.696], [0.865, 8.341, 9.609], [1.202, 10.078, 5.832], [2.55, 5.073, 7.912], [4.798, 6.534, 8.056], [0.554, 6.25, 11.101], [4.322, 4.493, 10.217], [6.364, 1.635, 5.767], [6.789, 3.834, 10.227], [6.475, 1.238, 7.35], [8.228, 3.142, 10.314], [3.366, 1.736, 6.121], [7.773, 1.135, 8.333], [0.888, 9.844, 7.422], [4.598, 4.85, 11.819], [8.456, 7.984, 7.0], [6.737, 3.186, 5.522], [6.61, 5.702, 17.055], [7.282, 0.239, 9.592], [1.851, 8.677, 5.238], [1.164, 3.678, 19.679], [4.671, 2.2, 23.564], [10.438, 2.77, 16.226], [4.589, 3.457, 19.863], [3.178, 0.982, 17.549], [2.92, 1.051, 23.988], [4.052, 3.958, 15.08], [8.262, 8.842, 14.584], [2.918, 10.117, 22.461], [6.423, 10.115, 22.459], [5.857, 6.889, 14.304], [4.671, 3.452, 21.982], [4.457, 10.005, 18.228], [6.423, 8.743, 23.929], [9.921, 8.742, 23.94], [8.182, 8.704, 21.977], [8.333, 0.16, 18.686], [2.919, 6.304, 23.989], [8.143, 6.965, 19.363], [4.671, 0.728, 22.173], [9.918, 4.862, 22.465], [8.17, 5.98, 22.169], [6.422, 1.05, 23.987], [2.958, 10.149, 20.384], [8.42, 8.898, 19.778], [4.67, 7.45, 23.561], [1.31, 9.191, 19.685], [1.163, 8.704, 21.977], [8.173, 3.454, 21.98], [10.017, 9.859, 20.474], [1.704, 10.055, 17.768], [6.411, 9.613, 20.026], [1.17, 0.731, 22.172], [2.917, 4.863, 22.467], [4.669, 5.977, 22.174], [7.798, 0.177, 15.184], [6.34, 4.629, 20.33], [6.422, 3.492, 23.935], [1.374, 6.939, 16.42], [8.173, 0.731, 22.169], [6.602, 3.364, 15.044], [8.205, 3.622, 18.097], [1.17, 3.453, 21.985], [2.916, 8.743, 23.929], [6.42, 6.302, 23.988], [8.173, 2.198, 23.562], [6.42, 4.864, 22.464], [4.357, 8.641, 19.803], [4.672, 8.702, 21.977], [6.836, 9.411, 16.639], [7.489, 1.549, 16.763], [0.11, 5.242, 16.32], [2.55, 1.554, 15.664], [2.943, 4.556, 20.357], [5.882, 2.153, 18.906], [8.172, 7.45, 23.56], [2.394, 2.517, 12.745], [9.916, 3.49, 23.939], [9.414, 1.725, 17.709], [6.398, 3.325, 17.08], [1.167, 7.451, 23.562], [2.599, 7.742, 19.559], [9.917, 6.298, 23.989], [9.921, 10.112, 22.462], [9.92, 1.047, 23.99], [1.168, 5.979, 22.173], [6.365, 0.283, 18.132], [9.95, 4.694, 20.375], [4.971, 1.631, 16.56], [8.159, 5.046, 19.6], [2.92, 3.493, 23.94], [1.17, 2.197, 23.567], [4.637, 2.209, 14.216], [9.308, 6.998, 16.373], [8.873, 4.791, 15.206], [4.124, 6.529, 16.603], [7.266, 7.384, 15.863], [9.217, 8.144, 12.904], [5.219, 7.048, 18.944], [2.98, 8.122, 14.299], [3.248, 6.003, 14.756], [1.487, 4.766, 14.98], [0.425, 7.917, 13.984], [2.988, 2.386, 18.941], [5.92, 0.032, 11.352], [9.725, 0.117, 16.313], [0.186, 2.032, 19.142], [0.74, 4.695, 18.073], [0.838, 1.99, 14.426], [4.391, 0.619, 12.408], [0.229, 8.642, 16.47], [8.979, 9.908, 11.931], [10.28, 3.558, 13.306], [8.302, 3.644, 13.719], [10.203, 8.426, 18.496], [6.376, 0.838, 13.903], [5.23, 3.51, 12.542], [4.806, 4.426, 18.06]]}, "structure_after_r2SCAN": {"cell_angstrom": [10.5, 10.5, 29.0], "elements": "O Si Si O O Si Si O O Si O O Si O O O O O Si O O O O O O O O O Si O O Si O O O Si Si O O O Si O O O Si O O Si O O Si Si Si O Si O O O O Si O O Si Si Si O Si Si O O O O Hf Hf O Hf Hf O O O Hf Hf O O O O O O O O O O Hf O O O Hf Hf Hf O O O O O O Hf O Hf O O O O O O O O O Hf Hf Hf O O O Hf O O O Hf O O Hf Hf Hf O O Hf O O Hf O O Hf O Hf Pa O O O In In O O Pa O O O Pa O O O Pa O Pa O O Pa O O O O", "tags": "10001011111010010011000010101010111011110000100001011100011010100010011012111211221212221212222112122111222112121122222121111112121121222211112211111111111111111111111111", "positions_angstrom": [[2.54, 1.575, 10.078], [2.773, 7.508, 5.892], [5.548, 6.995, 6.696], [3.584, 1.217, 7.637], [6.495, 8.522, 12.038], [3.217, 6.475, 8.402], [0.102, 4.902, 10.341], [1.32, 10.188, 13.909], [4.46, 10.204, 9.817], [6.623, 7.024, 12.677], [8.522, 2.516, 8.804], [2.497, 7.604, 7.491], [5.35, 6.072, 17.532], [8.548, 8.969, 5.734], [0.393, 4.509, 6.47], [2.022, 8.563, 11.745], [6.854, 7.806, 7.208], [10.115, 5.268, 8.833], [3.841, 1.075, 9.236], [5.863, 5.988, 11.714], [9.142, 8.653, 8.304], [6.147, 5.694, 5.934], [2.276, 0.732, 5.504], [8.913, 0.657, 7.271], [1.18, 3.716, 10.516], [10.33, 0.14, 5.126], [10.182, 0.158, 9.654], [8.212, 4.478, 7.177], [1.893, 8.778, 13.354], [4.796, 1.503, 5.354], [9.174, 4.321, 10.907], [2.027, 4.667, 6.424], [2.931, 6.807, 9.946], [9.091, 1.754, 13.996], [5.049, 2.112, 9.636], [0.05, 9.358, 8.724], [5.427, 3.656, 9.376], [0.468, 1.404, 11.724], [8.199, 6.507, 12.648], [3.435, 5.589, 12.571], [6.69, 4.342, 6.635], [7.545, 0.778, 5.01], [4.416, 7.71, 5.739], [2.776, 3.269, 6.014], [9.652, 0.655, 11.106], [5.593, 3.934, 7.777], [2.401, 5.958, 5.456], [9.656, 5.201, 7.286], [9.346, 6.672, 6.675], [8.495, 1.9, 11.278], [8.824, 0.057, 5.739], [1.741, 2.352, 11.246], [1.645, 7.457, 10.646], [0.83, 8.273, 9.553], [1.202, 10.078, 5.832], [2.55, 5.073, 7.912], [4.798, 6.534, 8.056], [0.592, 6.264, 11.102], [4.356, 4.579, 10.154], [6.364, 1.635, 5.767], [6.821, 3.83, 10.194], [6.475, 1.238, 7.35], [8.261, 3.153, 10.241], [3.366, 1.736, 6.121], [7.773, 1.135, 8.333], [0.888, 9.844, 7.422], [4.641, 4.929, 11.751], [8.456, 7.984, 7.0], [6.737, 3.186, 5.522], [6.84, 5.732, 16.892], [7.322, 0.282, 9.619], [1.851, 8.677, 5.238], [1.377, 3.714, 19.436], [4.872, 2.258, 23.259], [10.585, 2.921, 16.053], [4.782, 3.499, 19.578], [3.337, 1.008, 17.291], [3.121, 1.11, 23.683], [4.23, 4.088, 14.934], [8.742, 8.904, 14.547], [3.119, 10.176, 22.156], [6.624, 10.174, 22.154], [6.138, 6.932, 14.213], [4.872, 3.511, 21.677], [4.645, 10.057, 17.939], [6.624, 8.801, 23.624], [10.122, 8.8, 23.635], [8.383, 8.763, 21.672], [8.508, 0.252, 18.417], [3.12, 6.362, 23.684], [8.382, 7.039, 19.081], [4.872, 0.786, 21.868], [10.119, 4.92, 22.16], [8.371, 6.039, 21.864], [6.623, 1.109, 23.682], [3.132, 10.212, 20.06], [8.605, 8.972, 19.502], [4.871, 7.509, 23.256], [1.506, 9.224, 19.395], [1.364, 8.763, 21.672], [8.374, 3.513, 21.675], [10.215, 9.905, 20.171], [1.902, 10.054, 17.439], [6.597, 9.688, 19.724], [1.371, 0.79, 21.867], [3.118, 4.922, 22.162], [4.87, 6.036, 21.869], [7.996, 0.248, 14.901], [6.529, 4.679, 20.028], [6.623, 3.551, 23.63], [1.569, 6.983, 16.147], [8.374, 0.79, 21.864], [6.725, 3.332, 14.733], [8.403, 3.664, 17.861], [1.371, 3.512, 21.68], [3.118, 8.802, 23.624], [6.622, 6.361, 23.683], [8.374, 2.256, 23.258], [6.622, 4.923, 22.159], [4.557, 8.699, 19.53], [4.873, 8.761, 21.672], [7.024, 9.482, 16.35], [7.646, 1.602, 16.458], [0.232, 5.257, 16.137], [2.65, 1.642, 15.414], [3.154, 4.61, 20.048], [6.072, 2.226, 18.545], [8.373, 7.509, 23.255], [2.418, 2.551, 12.711], [10.117, 3.549, 23.634], [9.558, 1.812, 17.519], [6.616, 3.422, 16.799], [1.368, 7.51, 23.257], [2.81, 7.79, 19.266], [10.118, 6.357, 23.685], [10.122, 10.171, 22.158], [10.122, 1.106, 23.685], [1.369, 6.037, 21.869], [6.538, 0.34, 17.846], [10.154, 4.738, 20.077], [5.09, 1.64, 16.224], [8.355, 5.121, 19.349], [3.122, 3.551, 23.635], [1.371, 2.256, 23.262], [4.627, 2.297, 14.087], [9.527, 7.026, 16.199], [8.896, 4.807, 15.156], [4.377, 6.646, 16.399], [7.507, 7.438, 15.732], [9.428, 8.117, 12.762], [5.459, 7.096, 18.742], [3.192, 8.237, 14.108], [3.243, 6.101, 14.717], [1.638, 4.778, 14.829], [0.678, 7.728, 13.749], [3.186, 2.414, 18.67], [5.968, 0.004, 11.415], [9.994, 0.333, 16.022], [0.426, 2.058, 18.857], [0.97, 4.774, 17.845], [0.813, 1.944, 14.344], [4.405, 0.724, 12.387], [0.384, 8.726, 16.16], [9.052, 9.944, 11.939], [10.371, 3.717, 13.231], [8.428, 3.839, 13.51], [10.356, 8.589, 18.138], [6.611, 0.709, 13.505], [5.178, 3.528, 12.413], [4.985, 4.485, 17.791]]}, "run_times": ["melt and quench of 2 cells with the learned potential PET-MAD, 64 runs (170 atoms): 4,447 to 6,312 s each on 4 vCPUs (AMD EPYC).", "r²SCAN relaxation, 128 runs (170 atoms): 335 to 3,341 s each on 16 vCPUs (AMD EPYC, Intel Xeon).", "HSE06 single point, 4 runs (170 atoms): 583 to 734 s each on 16 vCPUs (AMD EPYC)."]}